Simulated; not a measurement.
{"formula": "La6Ag5In", "space_group": "Cmmm", "property": "optical response and colour of a metal", "method": {"name": "r²SCAN", "program": "dft", "known_error": "In our tests on 21 metals, its reflectance near 633 nm missed the measured one by 4 percentage points in the median, but by 19 to 28 in copper, TiN and AuAl₂, and in an earlier test by 38 in VN."}, "notes": ["The spectrum is that of independent particles, without local fields or spin–orbit coupling. The free electrons' damping isn't calculated, but taken as 0.1 eV. The transitions between bands are smeared by 0.1 eV, and their lifetimes, which would smooth peaks and dips, are left out.", "A reflectance is a flat surface's at normal incidence, and the colour is that of its mirror reflection in daylight. They and ε are means over polarisations. The film is free-standing and has that mean ε, and the sunlight is AM1.5G. The sphere is far smaller than the wavelength, and a value for a range is a mean over photon energy.", "r²SCAN puts the filled d bands of Ag too high, so any transitions from them begin too low, in a true metal by some tenths of an eV. r²SCAN misplaces the f levels of La, so the transitions from or to them are unreliable.", "The lowest plasmon is taken as the first energy at which ε₁ rises through zero with an ε₂ under 2, or under 5 if that zero is sharp. The strongest peak of energy loss can lie far higher. Over 8 eV ε₁ often grazes zero, so the plasmon can be many eV wide, and another zero could have counted. Its energy hasn't been tested against measurement."], "values": {"unscreened_plasma_energy_of_free_electrons_eV": 3.23, "polarisation_of_plasmon_and_onset": "none, as they are those of the mean ε", "lowest_plasmon_eV": 10.94, "interband_onset_eV": null, "reflectance_percent": {"450 nm": 48, "550 nm": 52, "633 nm": 55, "650 nm": 56}, "permittivity_at_633_nm": {"ε1": -4.3, "ε2": 14}, "interband_ε2": {"0.5 eV": 67, "0.75 eV": 38, "1 eV": 28, "1.25 eV": 24, "1.5 eV": 20, "2 eV": 13, "3 eV": 8.0, "5 eV": 6.9}, "plasmonic_quality_−ε1/ε2_at_633_nm": 0.32, "colour_CIELAB": {"L*": 78, "a*": -1, "b*": 4, "C*": 4}, "sunlight_absorbed_by_an_opaque_piece_percent": 41, "daylight_through_a_10_nm_film_percent": 33, "width_of_hyperbolic_range_eV": 0.0, "absorption_of_a_small_sphere_in_water_um2_per_um3": {"400 to 700 nm": 25, "700 to 1350 nm": 6.5}, "mean_interband_ε2_from_800_to_2500_nm": 32}, "structure": {"cell": {"a": 5.375, "b": 16.231, "c": 7.789}, "sites": [["La", "4k", 0, 0, 0.2385], ["La", "8n", 0, 0.3289, 0.2501], ["Ag", "2b", 0.5, 0, 0], ["Ag", "4i", 0, 0.1664, 0], ["Ag", "4j", 0, 0.156, 0.5], ["In", "2c", 0.5, 0, 0.5]], "relaxed_in": "r²SCAN", "starting_structure": "a calculated one from the Alexandria database"}, "ground_state": {"method": "r²SCAN", "program": "dft", "energy_above_hull_meV_per_atom": 13, "magnetic_order": "none"}, "notes_on_the_results": {"notes": ["The free electrons' plasma energy is 3.23 eV (3.3 along a, 3.2 along b and 3.2 along c). The mean ε₁ first rises through zero at 4.68 eV, but with an ε₂ of 5.3 that is too damped to count as a plasmon. The lowest zero that is sharp, or has little loss, is the plasmon at 10.94 eV.", "Up to 8 eV, the mean ε₂ of the transitions between bands has a local peak of 6.9 at 5.1 eV. It is already over 1 at 0.3 eV, the lowest energy that is looked at, so no onset is given. A clear window, in which it stays under 1 just above the plasmon, is looked for only where the plasmon lies under 5 eV.", "Between 0.5 and 5 eV, a small sphere of it in water absorbs with its most prominent peak at 4.64 eV, where its cross-section for each volume is 66 μm² per μm³ and ε is −0.41 + 5.6i for the polarisation that absorbs most. The sphere's plasmon needs ε₁ near −3.5 and a small ε₂.", "From 4.00 eV to 4.37 eV, ε₁ is negative for one polarisation and positive for another, and that is the widest of several such stretches. But to count as hyperbolic it has to be larger in size than ε₂ in both, and no such range is 0.05 eV wide. Within that stretch it comes nearest at 4.12 eV, where ε is −0.06 + 5.9i along a, −0.41 + 6.8i along b and 0.32 + 6.2i along c."]}, "run_times": {"this_property": ["r²SCAN single point with independent-particle optics (12 atoms, 200 k-points, 100-point k-mesh for the optics, 254 bands, k·p interpolation between the k-points): 3.6 min on 4 vCPUs (AMD EPYC)."]}}